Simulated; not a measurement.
{"formula": "La2Au5Zn5", "space_group": "Pmmm", "property": "Mössbauer parameters", "of": {"nucleus": "197Au"}, "method": {"name": "r²SCAN", "program": "dft", "known_error": "Those of linear gold(I) were 11 to 38% too small, and those of square-planar gold(III) up to 1.9 mm/s off, most of all where the measured one is near zero."}, "notes": ["Spin–orbit coupling is left out, which can move the gradients at and beside Au. In our tests it moved some heavy elements' by next to nothing, and Bi's in Bi₂Se₃ by over half.", "The line was fitted to shifts from −1.47 to +2.45 mm/s, so one outside that range may be further off."], "values": {"sites": {"Au1": {"isomer_shift_mm_per_s": null, "quadrupole_splitting_mm_per_s": 1.77, "Vzz_1e21_V_per_m2": 16.2, "asymmetry": 0.44, "Vzz_axis": "along b"}, "Au2": {"isomer_shift_mm_per_s": null, "quadrupole_splitting_mm_per_s": -1.88, "Vzz_1e21_V_per_m2": -16.9, "asymmetry": 0.54, "Vzz_axis": "along a"}, "Au3": {"isomer_shift_mm_per_s": null, "quadrupole_splitting_mm_per_s": -1.48, "Vzz_1e21_V_per_m2": -14.0, "asymmetry": 0.07, "Vzz_axis": "along a"}}}, "structure": {"cell": {"a": 4.459, "b": 5.412, "c": 9.679}, "sites": [["La", "1a", 0, 0, 0], ["La", "1g", 0, 0.5, 0.5], ["Au", "1d", 0.5, 0, 0.5], ["Au", "2q", 0, 0, 0.3186], ["Au", "2r", 0, 0.5, 0.1666], ["Zn", "1f", 0.5, 0.5, 0], ["Zn", "4v", 0.5, 0.2517, 0.2493]], "relaxed_in": "r²SCAN", "starting_structure": "a calculated one from the Alexandria database"}, "ground_state": {"method": "r²SCAN", "program": "dft", "energy_above_hull_meV_per_atom": 30, "magnetic_order": "none"}, "notes_on_the_results": {"notes": ["The parameters are for atoms at rest. Velocities are for the γ ray of 77.3 keV. The splitting has the sign of eQVzz, for the ground level's tabulated quadrupole moment Q of +547 mb (Stone, IAEA, INDC(NDS)-0833, 2021). A site's number counts its element's sites in the structure's order.", "At Au1 the isomer shift comes out as +2.67 mm/s.", "At Au2 the isomer shift comes out as +3.59 mm/s.", "At Au3 the isomer shift comes out as +3.79 mm/s.", "By Löwdin's projections in the DFT code, Au1's d orbitals hold 9.73 electrons, and dxy + dx²−y² − (dxz + dyz)/2 − dz² is 0.00, with z along the axis of Vzz; Au2's d orbitals hold 9.69 electrons, and dxy + dx²−y² − (dxz + dyz)/2 − dz² is −0.01, with z along the axis of Vzz; Au3's d orbitals hold 9.69 electrons, and dxy + dx²−y² − (dxz + dyz)/2 − dz² is −0.01, with z along the axis of Vzz. These counts move charge from anions to cations, so they compare only between sites with like neighbours, and to about 0.03 electron. A positive imbalance makes Vzz more positive, but uneven p orbitals, which aren't counted, often outweigh it.", "The isomer shift is against a source in Pt, from the density at the nucleus by a straight line that is fitted to the measured shifts of 12 sites. It misses those by nearly a fifth of their range, so the shift isn't given as a value."]}, "run_times": {"this_property": ["r²SCAN single point with electric field gradients (12 atoms, 792 k-points): 2.3 min on 4 vCPUs (Intel Xeon).", "r²SCAN single point with electric field gradients on a coarser k-mesh as a check (12 atoms, 392 k-points): 37 s on 4 vCPUs (Intel Xeon).", "r²SCAN single point (12 atoms, 392 k-points): 18 s on 16 vCPUs (AMD EPYC).", "Together these used 16 vCPU-minutes."]}}